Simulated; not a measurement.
{"formula": "Mg2RhAu6", "space_group": "C2/m", "property": "Bader charges", "method": {"name": "r²SCAN, with Bader's analysis of the density", "program": "our DFT code", "known_error": "In our tests on over 100 crystals, our DFT code's and VASP's mean charges of an element differed by 0.01 e in the median, and by about 0.3 e at most, in perchlorates, where our DFT code's match a calculation with all the electrons."}, "notes": ["Sites are numbered by element in the order of the structure's list, and are given only where an element's atoms differ by 0.05 e or more.", "A Bader charge is not an oxidation state: in a salt it's usually smaller, and in an alloy it also counts how the atoms share the space.", "Our own script averages the atoms' charges, and gives any maximum of the density on a bond between two like atoms of a non-metal or metalloid to those atoms.", "Electrons between the atoms, as in an electride, count as an atom's unless the density has a maximum there.", "The values leave out spin–orbit coupling."], "values": {"mean_charges_e": {"Mg": 1.64, "Rh": -0.44, "Au": -0.47}, "charges_of_unlike_sites_e": {"Au1": -0.61, "Au2": -0.44, "Au3": -0.37}, "mean_basin_volumes_Å3": {"Mg": 5.5, "Rh": 18.3, "Au": 20.4}}, "structure": {"cell": {"a": 12.388, "b": 3.975, "c": 6.508, "beta": 108.53}, "sites": [["Mg", "4i", 0.4449, 0, 0.6913], ["Rh", "2a", 0, 0, 0], ["Au", "4i", 0.1039, 0, 0.6658], ["Au", "4i", 0.2167, 0, 0.3354], ["Au", "4i", 0.3349, 0, 0.9996]], "relaxed_in": "r²SCAN", "starting_structure": "a calculated one from the Alexandria database"}, "ground_state": {"method": "r²SCAN", "program": "our DFT code", "energy_above_hull_meV_per_atom": 41, "magnetic_order": "none"}, "run_times": {"this_property": ["Our DFT code, r²SCAN single point with Bader charges (9 atoms, 640 k-points): 21 s on 16 vCPUs (Intel Xeon)."]}}